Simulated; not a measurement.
{"formula": "InSb2Se", "space_group": "C2/m", "property": "Seebeck coefficient against doping and temperature", "of": {"carriers": "electrons"}, "method": {"name": "Boltzmann equation at a constant relaxation time, on HSE06's bands with spin–orbit coupling, as our own script fitted them to its levels and r²SCAN's", "program": "The DFT code and BoltzTraP2 26.3.1", "known_error": "In our tests on five undoped semimetals at 300 K, it had the wrong sign in two, and missed the measured coefficients by 8 to 79 μV/K, while it gave another, Fe₂VAl, a false gap of about 1 eV. In later tests with the DFT code on ScAs and WSi₂, whose bands overlap by over 1 eV, it had the right signs, and missed their small coefficients by up to 7 μV/K. In our tests on 16 doped crystals with gaps under 1 eV in r²SCAN, it missed 66 measured coefficients by 20 μV/K in the median, and nine in ten by under 70."}, "notes": ["BoltzTraP2 interpolated the bands from 604 k-points that symmetry leaves distinct, and misses further points near the edges by about 1 meV.", "Each mass is that of one parabolic band with as many electrons and the same conductivity or Seebeck coefficient. Those are of the electrons alone, and count the undoped crystal's own among them.", "The values without an axis are for grains of all orientations side by side. In so low a symmetry the axes are the conductivity's principal ones, which are found anew at each doping and temperature.", "While one sign of carrier conducts, the coefficient depends on how the relaxation time changes with energy, and not on its length. The second set of values has scattering in proportion to the density of states, which in doped crystals missed measurements by more, nearly always falling short, and sometimes had the wrong sign.", "Doping only moves the Fermi level in the static crystal's bands, which is crude at 10²¹ per cm³. Phonon drag and polarons are left out, and whether the crystal can be so doped or so heated isn't calculated."], "caution": "Some of these results are doubtful; see the notes after them.", "values": {"net_doping_per_cm3": [1e+18, 1e+19, 1e+20, 1e+21], "seebeck_coefficient_microvolt_per_K": {"300 K": [-254, -176, -82, -37], "600 K": [1, -155, -164, -69], "900 K": [25, -24, -191, -95]}, "seebeck_coefficient_with_scattering_by_density_of_states_microvolt_per_K": {"300 K": [-255, -119, 3, -47], "600 K": [-61, -121, -41, -51], "900 K": [16, -10, -69, -56]}, "seebeck_coefficient_by_axis_microvolt_per_K": {"best conducting": {"300 K": [-242, -174, -77, -43], "600 K": [35, -136, -166, -74], "900 K": [48, -1, -192, -98]}, "second": {"300 K": [-310, -179, -92, -25], "600 K": [-125, -222, -162, -60], "900 K": [-49, -97, -198, -92]}, "third": {"300 K": [-236, -178, -87, -17], "600 K": [-32, -154, -158, -49], "900 K": [-14, -53, -178, -78]}}, "conductivity_over_relaxation_time_1e18_per_ohm_m_s": {"300 K": [0.12, 0.92, 7.0, 37], "600 K": [0.89, 1.1, 6.0, 36], "900 K": [2.8, 2.8, 5.5, 35]}, "conductivity_over_relaxation_time_by_axis_1e18_per_ohm_m_s": {"best conducting": {"300 K": [0.24, 1.8, 13, 79], "600 K": [1.9, 2.3, 12, 77], "900 K": [5.9, 5.8, 11, 75]}, "second": {"300 K": [0.069, 0.57, 4.9, 20], "600 K": [0.42, 0.64, 4.0, 20], "900 K": [1.3, 1.4, 3.5, 20]}, "third": {"300 K": [0.048, 0.36, 2.9, 13], "600 K": [0.35, 0.45, 2.4, 12], "900 K": [1.0, 1.0, 2.1, 11]}}, "undoped_seebeck_coefficient_microvolt_per_K": {"300 K": 17, "600 K": 25, "900 K": 30}, "undoped_seebeck_coefficient_with_scattering_by_density_of_states_microvolt_per_K": {"300 K": -171, "600 K": -47, "900 K": 19}, "undoped_seebeck_coefficient_by_axis_microvolt_per_K": {"best conducting": {"300 K": 62, "600 K": 59, "900 K": 53}, "second": {"300 K": -189, "600 K": -104, "900 K": -43}, "third": {"300 K": -4, "600 K": -13, "900 K": -9}}, "undoped_conductivity_over_relaxation_time_1e18_per_ohm_m_s": {"300 K": 0.072, "600 K": 0.89, "900 K": 2.8}, "undoped_conductivity_over_relaxation_time_by_axis_1e18_per_ohm_m_s": {"best conducting": {"300 K": 0.15, "600 K": 1.9, "900 K": 6.0}, "second": {"300 K": 0.031, "600 K": 0.41, "900 K": 1.3}, "third": {"300 K": 0.029, "600 K": 0.35, "900 K": 1.0}}, "undoped_carriers_of_each_sign_per_cm3": {"300 K": 3.9e+17, "600 K": 5.8e+18, "900 K": 2.2e+19}, "fermi_level_above_the_conduction_band_bottom_eV": {"300 K": [-0.04, 0.03, 0.17, 0.35], "600 K": [-0.06, -0.02, 0.13, 0.35], "900 K": [-0.07, -0.05, 0.07, 0.34]}, "conductivity_mass_in_electron_masses": {"300 K": [0.29, 0.31, 0.4, 0.75], "600 K": [0.38, 0.39, 0.47, 0.77], "900 K": [0.5, 0.51, 0.56, 0.8]}, "seebeck_mass_in_electron_masses": {"300 K": [0.35, 0.36, 0.61, 1.2], "600 K": [0.52, 0.53, 0.76, 1.2], "900 K": [0.77, 0.78, 0.89, 1.1]}, "highest_power_factor_over_relaxation_time_1e10_W_per_m_K2_s": {"300 K": 9.7, "600 K": 23, "900 K": 37}, "doping_at_that_power_factor_per_cm3": {"300 K": 4e+20, "600 K": 4e+20, "900 K": 5e+20}, "seebeck_coefficient_at_that_power_factor_microvolt_per_K": {"300 K": -68, "600 K": -112, "900 K": -134}, "with_a_coefficient_of_at_least_100_microvolt_per_K": {"highest_power_factor_over_relaxation_time_1e10_W_per_m_K2_s": {"300 K": 3.3}, "doping_at_that_power_factor_per_cm3": {"300 K": 4e+19}, "seebeck_coefficient_at_that_power_factor_microvolt_per_K": {"300 K": -100}}, "gap_of_these_bands_eV": 0.17}, "structure": {"cell": {"a": 14.189, "b": 4.156, "c": 9.958, "beta": 121.7}, "sites": [["In", "4i", 0.1272, 0, 0.3783], ["Sb", "4i", 0.1038, 0, 0.8518], ["Sb", "4i", 0.3851, 0, 0.9432], ["Se", "4i", 0.3334, 0, 0.4295]], "relaxed_in": "r²SCAN+rVV10", "starting_structure": "a calculated one from the Alexandria database"}, "ground_state": {"method": "r²SCAN+rVV10", "program": "dft", "energy_above_hull_meV_per_atom": 63, "magnetic_order": "none"}, "notes_on_the_results": {"notes": ["The bands are r²SCAN's, corrected by a fit to HSE06's own levels at 40 k-points. Near the edges the fit misses a point that is left out of it by about 4 meV, on average.", "The bands have a gap of 0.17 eV, against next to no gap or overlap in r²SCAN with spin–orbit coupling. HSE06 was made self-consistent on a thin k-mesh, which can widen a narrow gap by about 0.05 eV.", "Within 0.3 eV of their bottom, the conduction bands have minima at the zone-boundary point k = (1, 0, −0.5) (one valley), at a point near k = (0.73, 0, −0.74) (2 valleys, 0.16 eV higher), at a point near k = (0.89, 0.19, −0.12) (2 valleys, 0.24 eV higher), at a point near k = (0.88, 0.19, −0.12) (2 valleys, 0.24 eV higher) and further off at other points. Here k is in the reciprocal axes of the conventional cell. Valleys with a barrier of under 15 meV between them count as one.", "If the real crystal has a gap, even HSE06 may leave it too narrow or closed, since the structure was relaxed without one, which can move the bonds that set it.", "The undoped crystal's own electrons and holes change the coefficient by 10 μV/K or more up to 10¹⁸ per cm³ at 300 K, up to 10¹⁹ at 600 K and up to 10²⁰ at 900 K, and the second set's often at heavier doping and lower temperature too. Those values, of which some even have their sign reversed, hang on the gap, and on giving electrons and holes the same relaxation time.", "The undoped values hang on the gap, and the coefficient above all on the assumption that electrons and holes have the same relaxation time. At 300 and 600 K the two sets disagree even in its sign, so the bands alone don't settle it.", "The highest power factor is sought among the dopings of 10¹⁷ to 10²¹ per cm³ that give the coefficient the carriers' own sign, and leave the Fermi level within 0.5 eV of the gap. At 300 K its coefficient is under 100 μV/K in size, so the carriers' own conduction of heat would leave a poor thermoelectric.", "The remaining notes are on the crystal's structure and ground state.", "The crystal's relaxation moved far from the starting structure.", "The crystal's relaxation began in space group P-1 with 8 atoms in the primitive cell, and ended within 0.03 Å of the higher symmetry of space group C2/m.", "The ground state's bands, in r²SCAN+rVV10, touch or overlap only slightly, and that functional can close a real gap."]}, "run_times": {"this_property": ["r²SCAN single point (8 atoms, 48 k-points): 10 s on 4 vCPUs (AMD EPYC).", "r²SCAN single point (8 atoms, 420 k-points): 15 s on 16 vCPUs (AMD EPYC).", "r²SCAN single point with band energies (8 atoms, 108 k-points, bands at 288 k-points): 17 s on 16 vCPUs (AMD EPYC).", "r²SCAN single point with band energies, 2 runs (8 atoms, 108 k-points): 16 s (bands at 15 k-points) and 20 s (bands at 29 k-points) on 4 vCPUs (AMD EPYC).", "r²SCAN+SOC single point with band energies, 10 runs (8 atoms, 84 k-points): from 14 s (bands at 4 k-points) to 37 s (bands at 100 k-points) on 16 vCPUs (AMD EPYC), summing to 4.6 min.", "Gaussian-process model of a hybrid's correction to the bands, 3 runs: 1 to 2 s each on 4 vCPUs (AMD EPYC), summing to 5 s.", "HSE06+SOC single point with band energies, 2 runs (8 atoms, 16 k-points, light settings): 92 s (bands at 12 k-points) and 1.7 min (bands at 18 k-points) on 16 vCPUs (AMD EPYC).", "BoltzTraP2, band interpolation and Boltzmann transport (8 atoms, 5 bands, 604 irreducible k-points): 8 s on 4 vCPUs (AMD EPYC).", "BoltzTraP2, band interpolation and search for valleys (8 atoms, 5 bands, 604 irreducible k-points): 7 s on 4 vCPUs (AMD EPYC).", "Together these used 2.3 vCPU-hours."]}}